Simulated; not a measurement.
{"formula": "Ba3Ti2S7", "space_group": "Cmmm", "property": "Bader charges", "method": {"name": "r²SCAN+rVV10, with Bader's analysis of the density", "program": "our DFT code", "known_error": "In our tests on over 100 crystals, our DFT code's and VASP's mean charges of an element differed by 0.01 e in the median, and by about 0.3 e at most, in perchlorates, where our DFT code's match a calculation with all the electrons."}, "notes": ["Sites are numbered by element in the order of the structure's list, and are given only where an element's atoms differ by 0.05 e or more.", "A Bader charge is not an oxidation state: in a salt it's usually smaller, and in an alloy it also counts how the atoms share the space.", "Our own script averages the atoms' charges, and gives any maximum of the density on a bond between two like atoms of a non-metal or metalloid to those atoms."], "caution": "The crystal's structure or ground state is in some doubt; see the notes after the results.", "values": {"mean_charges_e": {"Ba": 1.5, "Ti": 1.87, "S": -1.18}, "charges_of_unlike_sites_e": {"S1": -1.18, "S2": -1.13, "S3": -1.18, "S4": -1.22}, "mean_basin_volumes_Å3": {"Ba": 26.3, "Ti": 8.7, "S": 26.8}}, "structure": {"cell": {"a": 4.858, "b": 24.944, "c": 4.679}, "sites": [["Ba", "2a", 0, 0, 0], ["Ba", "4i", 0, 0.1822, 0], ["Ti", "4j", 0, 0.3991, 0.5], ["S", "2c", 0.5, 0, 0.5], ["S", "4i", 0, 0.4021, 0], ["S", "4j", 0, 0.0956, 0.5], ["S", "4j", 0, 0.3028, 0.5]], "relaxed_in": "r²SCAN+rVV10", "starting_structure": "a calculated one from the Alexandria database"}, "ground_state": {"method": "r²SCAN+rVV10", "program": "our DFT code", "energy_above_hull_meV_per_atom": 79, "magnetic_order": "none"}, "notes_on_the_results": {"notes": ["The remaining notes are on the crystal's structure and ground state.", "Another structure of this formula, one built by analogy with a form of Ba₃Zr₂S₇, in space group I4/mmm, lies 54 meV per atom below the crystal.", "In r²SCAN+rVV10, a gap as narrow as this crystal's is often half the real one, or less."]}, "run_times": {"this_property": ["Our DFT code, r²SCAN+rVV10 single point with Bader charges (12 atoms, 128 k-points): 44 s on 4 vCPUs (Intel Xeon)."]}}